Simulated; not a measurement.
{"material": "amorphous SiO₂/largely crystalline HfO₂ with an oxide layer of 50% Ca and 50% Na", "family": "dipole layers between amorphous silica and largely crystalline hafnia", "design": {"dopant": "Na", "codopant": "Ca", "share": 50}, "added_cations_1e14_per_cm2": {"Ca": 3.63, "Na": 3.63}, "method": "Learned potentials made this structure. NEP89 quenched the two films, and PET-MAD relaxed them, and then, with every mass set to 25 u, melted the middle of the stack at 5000 K, held it at 3200 K for 4.5 ps, cooled it to 1400 K in 9 ps and then to 100 K, and relaxed it. r²SCAN at 500 eV (PAW, Γ point, dipole correction) then relaxed it for up to 12 steps, towards 0.12 eV/Å. Atoms tagged 0 stayed where the potentials put them, and those tagged 2 moved as one body. The undoped stacks' and crystalline oxides' values were calculated beforehand in the DFT code, with the same PAW files. A threshold shift is the vacuum step of a blank, which is the same stack with a layer of HfO₂, less this stack's.", "check_against_measurements": "This method missed its check: for six elements, differences between mean shifts were 0.32 V off, where 0.25 was allowed and predicting no change gives 0.44. That supports a large change's direction, and not its size. The other quantities are unchecked. No measured shift was compared for Ca. No measured shift was compared for Na.", "limits": "There is no silicon channel, gate metal or fixed charge, and the layer was put at the interface by hand. The potentials have no explicit long-range electrostatics. PET-MAD's energies favour large dipoles more than r²SCAN's do, so it probably exaggerates differences between layers. The slab's free faces can set its gap. The melt's height is fixed by an assumed volume for each oxide, which the added thickness mostly repeats.", "note": "This is one small glass. Its step scatters from glass to glass by 0.6 to 1.2 V, depending on the layer, so only the mean of many is a prediction. A state's shares are as the DFT code divides it among the atoms, and another division would give other shares.", "zero_of_the_shifts": "The blank only adds HfO₂ to HfO₂, which should shift nothing, yet its vacuum step lies 0.26 ± 0.05 V from that of the stack with no layer, for an unknown cause. So the zero of these shifts is unsure by about that much, and those from the blank were mostly more negative than the measured ones.", "threshold_shift_of_all_cells_V": {"mean": -1.185, "standard_error": 0.087, "cells": 128, "mean_from_the_stack_with_no_layer": -0.92}, "r2SCAN": {"vacuum_step_hafnia_less_silica_eV": 0.021, "slab_gap_eV": 4.292, "highest_filled_state_shares": {"O": 0.95, "Si": 0.02, "Hf": 0.03, "Na": 0.0, "Ca": 0.0}, "lowest_empty_state_shares": {"O": 0.65, "Si": 0.22, "Hf": 0.04, "Na": 0.07, "Ca": 0.02}, "threshold_shift_V": -0.475, "largest_force_left_eV_per_angstrom": 0.084, "dopants": {"Ca": {"effective_coordination_number": 4.89, "oxygen_bond_angstrom": 2.358, "share_of_its_oxygens_on_Si": 0.73, "share_of_its_oxygens_on_Hf": 0.55}, "Na": {"effective_coordination_number": 3.77, "oxygen_bond_angstrom": 2.376, "share_of_its_oxygens_on_Si": 0.76, "share_of_its_oxygens_on_Hf": 0.53}}, "Si_O_Si_bridges": 41, "oxygens_on_one_Si": 15, "O_O_bonds": 0}, "structure_from_the_learned_potentials": {"cell_angstrom": [10.5, 10.5, 29.0], "elements": "O O Si Si Si O O O Si O O Si O O Si O Si O Si Si O O O O O Si O Si O O O O Si O Si Si O O Si O O O O Si O O O O O O Si O O Si O O O O O O Si O Si O Si Si O O O Si Si O O O O O O O Hf O O Hf O Hf O Hf Hf O Hf O Hf Hf O O Hf O O O Hf O O O O O O Hf O O Hf O O Hf O O Hf O Hf O Hf O Hf Hf Hf O Hf O Hf O O O Hf O O O O O O O O O Hf O O Hf O O Na O Ca Na Na O Na Ca Ca O O Ca", "tags": "11100011100110011011101000011110000000100010011110101111001111101011100022111121112122111221121122212221122111211111211112212211121212112211111211111111111111", "positions_angstrom": [[3.692, 2.647, 16.22], [9.575, 0.709, 10.888], [0.066, 5.349, 10.981], [5.177, 0.056, 7.08], [10.236, 8.836, 7.466], [8.065, 0.122, 8.779], [5.512, 8.862, 16.712], [1.546, 2.022, 10.734], [4.296, 7.351, 12.976], [1.141, 4.42, 7.86], [4.697, 5.555, 5.9], [10.13, 9.915, 14.155], [5.219, 8.137, 14.166], [2.021, 5.082, 5.495], [1.091, 3.98, 6.293], [0.953, 4.849, 12.25], [4.87, 9.283, 15.277], [6.965, 6.523, 7.043], [9.064, 10.02, 9.907], [4.791, 4.167, 9.574], [1.146, 6.054, 9.858], [5.476, 10.496, 8.643], [7.965, 6.828, 9.405], [4.266, 1.364, 6.681], [8.49, 2.088, 7.05], [3.159, 6.142, 6.025], [2.283, 10.496, 5.71], [5.315, 0.995, 9.988], [9.469, 4.301, 10.605], [3.8, 0.609, 10.404], [5.408, 5.165, 10.685], [9.384, 10.019, 6.67], [2.674, 8.983, 6.223], [4.204, 9.258, 6.801], [2.622, 1.268, 6.693], [8.585, 3.684, 6.707], [8.774, 4.814, 7.887], [2.877, 6.382, 7.612], [2.3, 0.85, 9.89], [6.706, 0.15, 6.474], [2.934, 7.616, 5.341], [1.292, 8.655, 7.055], [0.627, 10.259, 12.927], [8.154, 0.487, 7.201], [1.854, 2.555, 6.115], [8.296, 8.899, 10.848], [3.225, 4.536, 9.404], [4.686, 8.133, 11.629], [5.194, 2.613, 9.681], [9.471, 7.399, 7.273], [2.352, 3.41, 15.652], [7.084, 4.106, 6.116], [7.171, 6.783, 11.866], [0.586, 0.924, 11.649], [5.031, 5.89, 13.123], [2.582, 4.995, 16.168], [10.009, 3.853, 5.86], [5.543, 4.683, 8.263], [10.128, 4.069, 14.434], [9.858, 6.822, 11.404], [8.392, 7.248, 10.916], [6.986, 4.166, 12.594], [0.734, 3.63, 13.318], [2.164, 1.002, 8.253], [6.198, 5.402, 12.114], [2.068, 5.464, 8.676], [0.112, 2.238, 12.667], [1.425, 10.208, 10.649], [6.413, 0.733, 11.101], [8.352, 6.4, 7.906], [6.032, 5.204, 6.79], [10.206, 9.215, 9.047], [9.283, 3.344, 22.014], [1.777, 10.205, 21.395], [9.871, 1.764, 20.101], [2.21, 3.455, 14.012], [9.964, 6.66, 17.759], [1.023, 2.602, 16.09], [3.22, 8.605, 21.844], [2.826, 8.237, 19.872], [7.557, 4.477, 19.975], [10.009, 8.694, 17.232], [9.861, 8.688, 23.659], [5.757, 3.658, 20.589], [1.808, 1.61, 23.32], [2.988, 1.568, 21.657], [6.799, 10.246, 17.809], [4.936, 5.693, 20.736], [7.792, 0.471, 15.037], [4.037, 3.387, 21.81], [8.594, 1.425, 21.809], [0.468, 0.099, 19.721], [7.23, 6.746, 18.319], [6.718, 4.761, 22.554], [5.832, 0.043, 20.801], [0.189, 8.747, 15.192], [9.674, 7.038, 21.773], [7.12, 7.751, 23.585], [5.845, 6.625, 22.634], [10.381, 8.624, 19.413], [9.788, 10.18, 21.519], [1.412, 3.56, 21.52], [1.888, 8.656, 23.474], [6.756, 2.053, 21.252], [8.583, 9.63, 13.654], [0.534, 6.931, 23.234], [1.631, 6.82, 21.535], [1.939, 1.63, 19.891], [5.812, 7.218, 19.571], [2.358, 5.355, 19.686], [1.8, 5.035, 23.543], [3.614, 1.785, 18.282], [4.944, 3.777, 18.606], [2.759, 7.31, 13.34], [9.466, 2.906, 15.947], [5.78, 0.026, 14.696], [8.627, 5.248, 21.775], [5.296, 9.231, 19.107], [0.632, 3.365, 19.521], [2.229, 3.344, 18.263], [0.962, 6.958, 19.45], [2.931, 5.181, 21.835], [0.42, 3.393, 23.214], [3.304, 9.202, 15.702], [8.29, 8.548, 22.18], [9.803, 1.428, 23.502], [3.545, 8.726, 17.878], [10.134, 5.217, 19.972], [5.368, 1.101, 17.559], [7.287, 10.341, 22.178], [3.446, 4.986, 18.046], [9.824, 5.219, 23.555], [7.525, 10.353, 19.608], [5.304, 8.396, 21.397], [7.331, 6.993, 21.103], [1.795, 7.638, 17.581], [3.849, 6.771, 22.895], [4.215, 0.029, 22.082], [4.586, 1.585, 20.086], [8.175, 9.188, 16.617], [8.605, 5.197, 18.3], [4.44, 6.75, 18.088], [9.904, 3.551, 17.927], [0.595, 10.278, 23.108], [0.088, 10.494, 17.764], [2.761, 0.02, 18.073], [1.635, 0.415, 16.035], [9.89, 0.722, 15.118], [1.822, 7.051, 15.258], [6.821, 7.025, 16.067], [1.639, 8.204, 11.586], [7.931, 4.331, 16.598], [5.349, 7.393, 9.618], [8.346, 2.718, 11.831], [6.123, 2.876, 16.263], [7.851, 2.311, 14.52], [7.837, 1.317, 16.876], [6.454, 9.387, 12.378]]}, "structure_after_r2SCAN": {"cell_angstrom": [10.5, 10.5, 29.0], "elements": "O O Si Si Si O O O Si O O Si O O Si O Si O Si Si O O O O O Si O Si O O O O Si O Si Si O O Si O O O O Si O O O O O O Si O O Si O O O O O O Si O Si O Si Si O O O Si Si O O O O O O O Hf O O Hf O Hf O Hf Hf O Hf O Hf Hf O O Hf O O O Hf O O O O O O Hf O O Hf O O Hf O O Hf O Hf O Hf O Hf Hf Hf O Hf O Hf O O O Hf O O O O O O O O O Hf O O Hf O O Na O Ca Na Na O Na Ca Ca O O Ca", "tags": "11100011100110011011101000011110000000100010011110101111001111101011100022111121112122111221121122212221122111211111211112212211121212112211111211111111111111", "positions_angstrom": [[3.602, 2.994, 16.213], [9.572, 0.778, 10.849], [0.036, 5.428, 10.942], [5.177, 0.056, 7.08], [10.236, 8.836, 7.466], [8.065, 0.122, 8.779], [5.406, 9.167, 16.673], [1.558, 2.08, 10.698], [4.251, 7.514, 12.928], [1.141, 4.42, 7.86], [4.697, 5.555, 5.9], [10.055, 10.11, 14.125], [5.141, 8.309, 14.146], [2.021, 5.082, 5.495], [1.091, 3.98, 6.293], [0.956, 4.939, 12.176], [4.786, 9.506, 15.211], [6.965, 6.523, 7.043], [9.077, 10.056, 9.904], [4.783, 4.206, 9.584], [1.111, 6.1, 9.803], [5.476, 10.496, 8.643], [7.962, 6.868, 9.392], [4.266, 1.364, 6.681], [8.49, 2.088, 7.05], [3.159, 6.142, 6.025], [2.283, 10.496, 5.71], [5.306, 1.027, 9.978], [9.397, 4.411, 10.605], [3.798, 0.63, 10.394], [5.371, 5.265, 10.654], [9.384, 10.019, 6.67], [2.674, 8.983, 6.223], [4.204, 9.258, 6.801], [2.622, 1.268, 6.693], [8.585, 3.684, 6.707], [8.774, 4.814, 7.887], [2.877, 6.382, 7.612], [2.3, 0.881, 9.89], [6.706, 0.15, 6.474], [2.934, 7.616, 5.341], [1.292, 8.655, 7.055], [0.586, 10.398, 12.916], [8.154, 0.487, 7.201], [1.854, 2.555, 6.115], [8.298, 8.952, 10.849], [3.211, 4.552, 9.417], [4.697, 8.258, 11.579], [5.168, 2.647, 9.684], [9.471, 7.399, 7.273], [2.235, 3.697, 15.638], [7.084, 4.106, 6.116], [7.153, 6.853, 11.855], [0.567, 1.022, 11.616], [4.967, 6.045, 13.089], [2.428, 5.293, 16.117], [10.009, 3.853, 5.86], [5.543, 4.683, 8.263], [10.023, 4.214, 14.316], [9.852, 6.905, 11.382], [8.373, 7.304, 10.902], [6.864, 4.243, 12.576], [0.681, 3.759, 13.269], [2.164, 1.002, 8.253], [6.129, 5.512, 12.099], [2.068, 5.464, 8.676], [0.104, 2.356, 12.61], [1.406, 10.263, 10.647], [6.416, 0.786, 11.077], [8.352, 6.4, 7.906], [6.032, 5.204, 6.79], [10.206, 9.215, 9.047], [9.129, 3.664, 21.968], [1.624, 10.524, 21.349], [9.74, 2.086, 20.06], [2.14, 3.629, 14.001], [9.819, 6.954, 17.745], [0.915, 2.877, 16.087], [3.066, 8.924, 21.798], [2.7, 8.577, 19.82], [7.418, 4.775, 19.93], [9.935, 8.98, 17.214], [9.708, 9.008, 23.612], [5.618, 3.976, 20.568], [1.654, 1.929, 23.274], [2.835, 1.888, 21.611], [6.695, 10.573, 17.772], [4.792, 6.019, 20.707], [7.715, 0.7, 14.985], [3.883, 3.706, 21.764], [8.441, 1.745, 21.763], [0.318, 0.415, 19.69], [7.085, 7.023, 18.285], [6.565, 5.08, 22.508], [5.683, 0.367, 20.767], [0.097, 8.964, 15.181], [9.52, 7.358, 21.727], [6.967, 8.071, 23.539], [5.691, 6.944, 22.587], [10.249, 8.933, 19.394], [9.634, 10.499, 21.473], [1.259, 3.88, 21.474], [1.735, 8.976, 23.428], [6.594, 2.375, 21.251], [8.513, 9.82, 13.623], [0.381, 7.25, 23.188], [1.478, 7.14, 21.489], [1.805, 1.93, 19.825], [5.668, 7.53, 19.528], [2.228, 5.696, 19.625], [1.647, 5.355, 23.497], [3.516, 2.116, 18.239], [4.821, 4.118, 18.579], [2.708, 7.493, 13.264], [9.356, 3.151, 15.933], [5.711, 0.223, 14.606], [8.474, 5.568, 21.729], [5.193, 9.551, 19.054], [0.498, 3.67, 19.478], [2.115, 3.668, 18.237], [0.8, 7.25, 19.415], [2.778, 5.501, 21.788], [0.266, 3.712, 23.168], [3.209, 9.428, 15.608], [8.137, 8.867, 22.134], [9.65, 1.747, 23.456], [3.414, 9.037, 17.84], [9.986, 5.518, 19.932], [5.303, 1.457, 17.521], [7.134, 10.661, 22.132], [3.32, 5.296, 17.997], [9.67, 5.538, 23.509], [7.397, 10.724, 19.573], [5.151, 8.716, 21.35], [7.179, 7.319, 21.054], [1.628, 7.993, 17.53], [3.696, 7.091, 22.849], [4.062, 0.348, 22.036], [4.447, 1.912, 20.05], [8.091, 9.501, 16.597], [8.468, 5.481, 18.259], [4.29, 7.07, 18.04], [9.781, 3.845, 17.884], [0.442, 10.597, 23.062], [0.012, 10.79, 17.726], [2.703, 0.359, 17.952], [1.55, 0.69, 15.956], [9.819, 0.936, 15.053], [1.792, 7.383, 15.218], [6.808, 7.37, 16.056], [1.511, 8.247, 11.54], [7.836, 4.619, 16.521], [5.315, 7.478, 9.589], [8.313, 2.841, 11.924], [6.023, 3.188, 16.19], [7.787, 2.513, 14.415], [7.77, 1.636, 16.791], [6.457, 9.488, 12.367]]}, "run_times": ["melt and quench of 2 cells with the learned potential PET-MAD, 64 runs (158 atoms): 2,185 to 5,118 s each on 4 vCPUs (AMD EPYC, Intel Xeon).", "r²SCAN relaxation, 128 runs (158 atoms): 114 to 1,376 s each on 16 vCPUs (AMD EPYC, Intel Xeon).", "HSE06 single point, 4 runs (158 atoms): 381 to 628 s each on 16 vCPUs (AMD EPYC)."]}